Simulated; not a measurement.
{"formula": "Cr13Mn3", "space_group": "Amm2", "property": "relaxed structure and formation energy", "method": {"name": "r²SCAN", "program": "dft", "known_error": "On magnetic metals in our tests, it missed measured formation enthalpies by 0.08 eV per atom and volumes by 2% on average. Its competing phases and elements may have used any of our builds. Put on one zero, their energies agreed within 0.13 meV per atom in nine of ten, but about one magnetic run in fifty ended in another state."}, "notes": ["A learned potential took the relaxation's first steps, and DFT finished it. No distortion of lower symmetry was looked for, except any that an order of spins or orbitals brings, so the crystal may be unstable against one.", "The hull is built from a list of measured and predicted phases of these elements, in the same method. Most of those were relaxed by a learned potential and then loosely by DFT, which in a few left the potential's cell as it was.", "In our tests the cohesive energies of 22 transition metals missed by 0.4 eV per atom on average, and a compound carries its elements' errors in proportion.", "The states at the Fermi level are averaged over about 0.1 eV.", "A label such as Cr1 counts that element's sites, in the structure's order.", "The formation energy is relative to antiferromagnetic bcc Cr and antiferromagnetic δ-Mn (lower in r²SCAN than its usual form).", "Our list of phases has no other structure of this formula, so none was compared.", "r²SCAN puts the magnetic metals Cr, Fe and Co too low in energy beside many of their compounds, so one that has been made can seem unstable, most of all where that element is among its competing phases. In our tests, the formation energies of CoSb, Co₂P, Zr₂Co, HfCo₂, FeGe, FeSi and Cr₃Si lay about 0.1 to 0.2 eV per atom above measured ones, but those of Pt's alloys with Cr or Fe (CrPt₃, FePt, FePt₃ and Fe₃Pt) lay about as far below.", "r²SCAN can give a metal moments that are too large, or that the real one lacks, and can choose the wrong order.", "r²SCAN's large moments on Cr made several metals' volumes over 5% too large in our tests."], "values": {"formation_energy_eV_per_atom": 0.024, "energy_above_hull_meV_per_atom": 24, "cohesive_energy_eV_per_atom": 3.41, "band_gap_eV": 0.0, "states_at_fermi_level_per_eV_per_atom": 0.4, "unenhanced_sommerfeld_coefficient_mJ_per_K2_per_mol_of_atoms": 0.95, "density_g_per_cm3": 6.53, "volume_Å3_per_atom": 13.36, "magnetic_order": "ferrimagnetic", "kind_of_order_is_decided_in_this_method": true, "net_moment_μB_per_formula_unit": 0.82, "dimensions_of_bonding": 3, "is_polar": true, "nearest_neighbours_Å": {"Cr–Cr": 2.57, "Cr–Mn": 2.58}, "neighbours": {"Cr1, Cr3 and Cr5": "12 Cr (6 at 2.57 to 2.59 and 6 at 2.98 to 3.01 Å) and 2 Mn at 2.59 to 2.60 Å", "Cr2 and Cr6": "10 Cr (6 at 2.58 to 2.59 and 4 at 2.98 to 3.01 Å) and 4 Mn (2 at 2.60 and 2 at 2.97 to 3.01 Å)", "Cr4": "13 Cr (7 at 2.57 to 2.58 and 6 at 2.98 to 3.00 Å) and 1 Mn at 2.58 Å", "Cr7": "11 Cr (7 at 2.58 to 2.59 and 4 at 2.98 to 3.00 Å) and 3 Mn (1 at 2.59, 1 at 2.98 and 1 at 3.00 Å)", "Mn1": "12 Cr (6 at 2.58 to 2.59 and 6 at 2.97 to 3.01 Å) and 2 Mn at 2.61 Å", "Mn2": "11 Cr (7 at 2.59 to 2.60 and 4 at 2.98 to 3.00 Å) and 3 Mn (1 at 2.61, 1 at 2.98 and 1 at 2.99 Å)"}, "lowest_mixture_of_other_formulas": [{"formula": "Cr", "share_of_atoms": 0.812}, {"formula": "Mn", "share_of_atoms": 0.188}], "energy_above_that_mixture_meV_per_atom": 24}, "structure": {"cell": {"a": 5.97, "b": 8.459, "c": 8.464}, "sites": [["Cr", "2a", 0, 0, 0], ["Cr", "2a", 0, 0, 0.4977], ["Cr", "2b", 0.5, 0, 0.0002], ["Cr", "4c", 0.2493, 0, 0.248], ["Cr", "4d", 0, 0.2486, 0.2487], ["Cr", "4e", 0.5, 0.251, 0.7487], ["Cr", "8f", 0.2494, 0.2494, -0.0013], ["Mn", "2b", 0.5, 0, 0.4964], ["Mn", "4c", 0.2493, 0, 0.7495]], "relaxed_in": "r²SCAN", "before_relaxation": {"source": "a calculated one from the Alexandria database", "space_group": "Amm2", "cell": {"a": 5.703, "b": 8.071, "c": 8.079}, "sites": [["Cr", "2a", 0, 0, 0], ["Cr", "2a", 0, 0, 0.4998], ["Cr", "2b", 0.5, 0, 0.0013], ["Cr", "4c", 0.2493, 0, 0.2496], ["Cr", "4d", 0, 0.2483, 0.2497], ["Cr", "4e", 0.5, 0.2496, 0.7493], ["Cr", "8f", 0.2494, 0.2494, 0.0005], ["Mn", "2b", 0.5, 0, 0.4955], ["Mn", "4c", 0.2488, 0, 0.7517]]}}, "run_times": {"relaxation_and_ground_state": ["The learned potential PET-OMat, first guess at the structure, which DFT may not use (16 atoms): 10 s on 4 vCPUs (AMD EPYC).", "r²SCAN single point, 2 runs (16 atoms, 48 k-points, spin-polarised): 2.2 to 9.6 min each on 4 vCPUs (AMD EPYC).", "r²SCAN single point, 5 runs (16 atoms, spin-polarised): from 2.4 min (250 k-points, light settings) to 6.8 min (200 k-points, light settings) on 16 vCPUs (AMD EPYC), summing to 21 min.", "r²SCAN relaxation (16 atoms, 200 k-points, spin-polarised, 8 steps): 11 min on 16 vCPUs (Intel Xeon).", "r²SCAN single point (16 atoms, 250 k-points, light settings): 30 s on 4 vCPUs (AMD EPYC).", "r²SCAN single point, 79 runs (spin-polarised): from 15 s (16 atoms, 200 k-points, light settings) to 1.9 min (16 atoms, 250 k-points, light settings) on 16 vCPUs, summing to 50 min.", "r²SCAN relaxation, 7 runs (16 atoms, spin-polarised): from 45 s to 71 s (both of those: 200 k-points, 7 steps) on 16 vCPUs (AMD EPYC), summing to 7.0 min.", "r²SCAN single point with band energies (16 atoms, 420 k-points, bands at 188 k-points, spin-polarised): 70 s on 16 vCPUs (AMD EPYC).", "Together these used 25 vCPU-hours."]}}